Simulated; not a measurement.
{"formula": "CdC2H3PO3·H2O", "space_group": "Pmn2_1", "property": "Pockels effect", "method": {"name": "r²SCAN perturbation theory for χ⁽²⁾, the Raman tensors and the Born charges, and r²SCAN+rVV10 finite displacements for the vibrations at Γ, in a clamped cell at 0 K and at low optical frequency", "program": "The DFT code, with our own scripts for combining those by Veithen, Gonze and Ghosez's formula", "known_error": "In our tests on ten bulk crystals with gaps over 1.5 eV in r²SCAN, a main entry was typically 16% from the measured one and 0.6 to 1.3 times it, but three or four times off against films of AlN and GaN, and other entries were rougher."}, "notes": ["r is in Voigt's notation, with x, y and z along a, b and c. Symmetry gives the entries that aren't listed, and all change sign in the inverted crystal.", "Each largest value is over all polarisations of the light and directions of the field. The field's sense, which isn't given, is the one that makes r positive, and its parts' signs follow that.", "A field E changes the refractive index n by −n³rE/2.", "The groups that contain hydrogen are held in one orientation here. In a real crystal such groups often turn or are disordered, which can average their share of the effect away.", "The remaining notes are on the crystal's structure and ground state.", "The gap in r²SCAN+rVV10 is typically 20 to 30% too narrow, by our tests."], "caution": "The crystal's structure or ground state is in some doubt; see the notes after the results.", "values": {"largest_r_pm_per_V": 1.79, "largest_n3r_pm_per_V": 9.09, "largest_n3r_over_the_permittivity_along_the_field_pm_per_V": 1.57, "of_the_largest_r": {"light_polarised": "along c", "field": "along c", "electrons_part_pm_per_V": 0.48, "ions_part_pm_per_V": 1.32, "clamped_permittivity_along_the_field": 5.78, "vibrations_that_give_most": [{"frequency_cm-1": 86, "part_pm_per_V": 0.53, "kinetic_energy": "49% on Cd, 24% on O and 20% on C"}, {"frequency_cm-1": 205, "part_pm_per_V": 0.51, "kinetic_energy": "35% on O, 23% on C, 22% on P and 16% on Cd"}, {"frequency_cm-1": 119, "part_pm_per_V": -0.43, "kinetic_energy": "44% on C, 25% on Cd and 17% on O"}]}, "r_pm_per_V": {"r33": 1.79, "r23": -0.83, "r13": 0.81, "r51": 0.13, "r42": 0.04}, "electrons_parts_pm_per_V": {"r33": 0.48, "r23": -0.16, "r13": -0.13, "r51": -0.11, "r42": -0.15}, "ions_parts_pm_per_V": {"r33": 1.32, "r23": -0.67, "r13": 0.93, "r51": 0.24, "r42": 0.2}, "refractive_indices_for_light_polarised": {"along a": 1.615, "along b": 1.689, "along c": 1.717}}, "structure": {"cell": {"a": 5.8, "b": 8.842, "c": 5.05}, "sites": [["Cd", "2a", 0, 0.039, 0], ["H", "2a", 0, 0.407, 0.2966], ["H", "2a", 0, 0.5965, 0.1406], ["H", "2a", 0, 0.5283, 0.7352], ["H", "4b", 0.1333, 0.2013, 0.5482], ["C", "2a", 0, 0.5289, 0.3195], ["C", "2a", 0, 0.5958, 0.5556], ["P", "2a", 0, 0.7972, 0.5768], ["O", "2a", 0, 0.2094, 0.6662], ["O", "2a", 0, 0.8567, 0.2966], ["O", "4b", 0.2129, 0.8517, 0.7371]], "relaxed_in": "r²SCAN+rVV10", "starting_structure": "a measured one from the Crystallography Open Database"}, "ground_state": {"method": "r²SCAN+rVV10", "program": "dft", "energy_above_hull_meV_per_atom": 140, "magnetic_order": "none"}, "notes_on_the_results": {"notes": ["The electrons' response keeps r²SCAN's own gap, which is about 4.6 eV on its k-mesh, though a mesh can miss the band edges. The cell is clamped, as above its acoustic resonances, so the part that a piezoelectric strain adds is left out.", "An assumed error of 0.06 eV/Å² in the force constants could change the largest r by about 0.20 pm/V.", "The product n³r is largest for about the same light and field as r.", "The ratio of n³r to the clamped permittivity along the field is largest for about the same light and field as r.", "The remaining notes are on the crystal's structure and ground state.", "The crystal's relaxation moved far from the starting structure.", "Its volume ends 10% smaller and its cell's b ends 10% shorter than in the measured structure from which it began. The calculation leaves out thermal and zero-point expansion."]}, "run_times": {"this_property": ["r²SCAN DFPT Raman tensors and χ⁽²⁾ with their ground state (26 atoms, 18 k-points, 48-point k-mesh for the density and further k-points of its own for the field's response): 72 s on 16 vCPUs (Intel Xeon).", "r²SCAN+rVV10 finite-difference Γ-point phonons with their ground state (26 atoms, 36 k-points): 1.8 min on 16 vCPUs (AMD EPYC).", "r²SCAN DFPT permittivity and Born charges with their ground state (26 atoms, 36 k-points, further k-points of its own for the field's response): 10 s on 16 vCPUs (AMD EPYC).", "Together these used 50 vCPU-minutes."]}}